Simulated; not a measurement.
{"formula": "KCrAs2O7", "space_group": "P-1", "property": "electric field gradients and quadrupole couplings", "method": {"name": "r²SCAN+U (U = 1 eV on Cr)", "program": "dft", "known_error": "In our tests on 74 crystals, none a known magnet or with a U, 83 quadrupole couplings lay typically 10% from the measured ones, but small ones can be far off, and in four salts with nearly degenerate d orbitals Fe's Mössbauer splittings were mostly 1.6 to 3 times too large."}, "notes": ["The gradients are for atoms at rest. Vzz is the tensor's principal value of largest size. A coupling is the size of eQVzz/h, for the isotope's tabulated quadrupole moment Q (Stone, IAEA, INDC(NDS)-0833, 2021). A site's number counts its element's sites in the structure's order.", "The gradients are those of the magnetic state, whose order, uneven filling of the orbitals or slight distortion can give a site a gradient or an asymmetry that the structure's symmetry forbids. Where it makes a site's atoms differ, the largest is given. An NQR line leaves out the hyperfine field of that order, which would split it.", "The remaining notes are on the crystal's structure and ground state.", "In our tests on oxides, the gap in r²SCAN with a U missed measured ones by 0.5 eV on average, and was about as often too wide as too narrow.", "r²SCAN+U can choose the wrong magnetic order, or give one to a crystal that really has none."], "caution": "Some of these results are doubtful; see the notes after them.", "structure": {"cell": {"a": 6.321, "b": 6.424, "c": 8.172, "alpha": 96.17, "beta": 104.29, "gamma": 103.95}, "sites": [["K", "1a", 0, 0, 0], ["K", "1b", 0, 0, 0.5], ["Cr", "2i", 0.376, 0.6934, 0.2252], ["As", "2i", 0.1734, 0.4638, 0.8094], ["As", "2i", 0.4834, 0.2477, 0.3336], ["O", "2i", 0.0907, 0.6975, 0.2824], ["O", "2i", 0.2067, 0.6506, 0.978], ["O", "2i", 0.2321, 0.6129, 0.6468], ["O", "2i", 0.3112, 0.3771, 0.2214], ["O", "2i", 0.333, 0.2894, 0.8312], ["O", "2i", 0.4272, 1.0059, 0.2122], ["O", "2i", 0.4465, 0.2376, 0.5283]], "relaxed_in": "r²SCAN+U (U = 1 eV on Cr)", "starting_structure": "a guess, made by putting other elements into another crystal's structure, and relaxing or resizing it with learned potentials"}, "values": {"sites": {"K1": {"Vzz_1e21_V_per_m2": 3.28, "asymmetry": 0.46, "isotope": "39K", "quadrupole_coupling_size_MHz": 4.79, "highest_NQR_line_MHz": 2.48}, "K2": {"Vzz_1e21_V_per_m2": 3.41, "asymmetry": 0.19, "isotope": "39K", "quadrupole_coupling_size_MHz": 4.98, "highest_NQR_line_MHz": 2.5}, "Cr": {"Vzz_1e21_V_per_m2": 1.48, "asymmetry": 0.18, "isotope": "53Cr", "quadrupole_coupling_size_MHz": 5.38, "highest_NQR_line_MHz": 2.7}, "As1": {"Vzz_1e21_V_per_m2": 12.4, "asymmetry": 0.25, "Vzz_axis": "towards a neighbouring O", "isotope": "75As", "quadrupole_coupling_size_MHz": 93.5, "highest_NQR_line_MHz": 47.2}, "As2": {"Vzz_1e21_V_per_m2": 10.6, "asymmetry": 0.13, "Vzz_axis": "towards a neighbouring O", "isotope": "75As", "quadrupole_coupling_size_MHz": 79.9, "highest_NQR_line_MHz": 40.1}, "O1": {"Vzz_1e21_V_per_m2": 13.6, "asymmetry": 0.27, "isotope": "17O", "quadrupole_coupling_size_MHz": 8.4, "highest_NQR_line_MHz": 2.48}, "O2": {"Vzz_1e21_V_per_m2": 14.3, "asymmetry": 0.34, "isotope": "17O", "quadrupole_coupling_size_MHz": 8.86, "highest_NQR_line_MHz": 2.6}, "O3": {"Vzz_1e21_V_per_m2": 13.6, "asymmetry": 0.84, "isotope": "17O", "quadrupole_coupling_size_MHz": 8.39, "highest_NQR_line_MHz": 2.28}, "O4": {"Vzz_1e21_V_per_m2": 13.2, "asymmetry": 0.42, "isotope": "17O", "quadrupole_coupling_size_MHz": 8.16, "highest_NQR_line_MHz": 2.37}, "O5": {"Vzz_1e21_V_per_m2": 13.5, "asymmetry": 0.37, "isotope": "17O", "quadrupole_coupling_size_MHz": 8.33, "highest_NQR_line_MHz": 2.43}, "O6": {"Vzz_1e21_V_per_m2": 14.0, "asymmetry": 0.1, "isotope": "17O", "quadrupole_coupling_size_MHz": 8.68, "highest_NQR_line_MHz": 2.6}, "O7": {"Vzz_1e21_V_per_m2": 14.1, "asymmetry": 0.33, "isotope": "17O", "quadrupole_coupling_size_MHz": 8.72, "highest_NQR_line_MHz": 2.56}}}, "ground_state": {"method": "r²SCAN+U", "program": "dft", "energy_above_hull_meV_per_atom": 0, "magnetic_order": "antiferromagnetic"}, "notes_on_the_results": {"notes": ["By Löwdin's projections, As1's p orbital along the axis of Vzz holds 0.67 electrons, and the two across it 0.66 each on average; As2's p orbital along the axis of Vzz holds 0.67 electrons, and the two across it 0.67 each on average. These counts move charge from anions to cations, so they compare only between sites with like neighbours, and to about 0.03 electron. In our tests an imbalance of under 0.2 electron followed the gradient poorly.", "Where the asymmetry is near 1, Vzz's sign and axis say little."]}, "run_times": {"this_property": ["r²SCAN+U single point with electric field gradients (22 atoms, 120 k-points, spin-polarised): 48 s on 16 vCPUs (AMD EPYC).", "r²SCAN+U single point (22 atoms, 120 k-points, spin-polarised): 1.7 min on 16 vCPUs (Intel Xeon).", "Together these used 40 vCPU-minutes."]}}